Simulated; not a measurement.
{"formula": "NaNbCl6", "space_group": "P2_1/c", "property": "spin–orbit splittings at the band edges", "method": {"name": "r²SCAN with spin–orbit coupling", "program": "dft", "known_error": "In our tests on 11 semiconductors with no atom heavier than tellurium, r²SCAN's split-off energies were typically 5% under the measured ones (in Carrier and Wei, arXiv:cond-mat/0403409), while its gaps are usually too narrow, and its spin splittings have had only one test against measurement (Sakano et al., arXiv:1205.3005)."}, "notes": ["The bands, and so the gap, were made self-consistent with spin–orbit coupling, with no atom moved.", "The crystal has an inversion, which with time reversal keeps every level twofold, so no band's spins are split.", "Coordinates of k are in the reciprocal axes of the conventional cell.", "The remaining notes are on the crystal's structure and ground state.", "The gap of a halide in r²SCAN+rVV10 is typically 25 to 35% too narrow, by our tests."], "values": {"r²SCAN_gap_without_the_coupling_eV": 2.55, "r²SCAN_gap_with_the_coupling_eV": 2.54, "valence_top_at": "Γ", "conduction_bottom_at": "zone-boundary point k = (0.5, 0, 0)", "valence_spin_splitting_meV": 0, "valence_spin_splitting_coefficient_α_eV_Å": 0, "conduction_spin_splitting_meV": 0, "conduction_spin_splitting_coefficient_α_eV_Å": 0}, "structure": {"cell": {"a": 6.308, "b": 6.79, "c": 18.73, "beta": 91.15}, "sites": [["Na", "4e", 0.2033, 0.1878, 0.2527], ["Nb", "4e", 0.2592, 0.7145, 0.6129], ["Cl", "4e", 0.0506, 0.0345, 0.8461], ["Cl", "4e", 0.0816, 0.0097, 0.654], ["Cl", "4e", 0.1056, 0.7472, 0.0028], ["Cl", "4e", 0.3835, 0.6826, 0.7391], ["Cl", "4e", 0.4146, 0.0852, 0.0889], ["Cl", "4e", 0.4409, 0.1052, 0.4107]], "relaxed_in": "r²SCAN+rVV10", "starting_structure": "a measured one from the Crystallography Open Database"}, "ground_state": {"method": "r²SCAN+rVV10", "program": "dft", "energy_above_hull_meV_per_atom": 0, "magnetic_order": "none"}, "notes_on_the_results": {"notes": ["Without the coupling, neither edge is a threefold level that lies clear of the other bands, so no split-off energy is given."]}, "run_times": {"this_property": ["r²SCAN single point (32 atoms, 12 k-points): 20 s on 4 vCPUs (AMD EPYC).", "r²SCAN single point (32 atoms, 50 k-points): 14 s on 16 vCPUs (AMD EPYC).", "r²SCAN single point with band energies, 3 runs (32 atoms, 12 k-points): from 13 s (bands at 11 k-points) to 22 s (bands at 56 k-points) on 16 vCPUs (AMD EPYC), summing to 56 s.", "r²SCAN+SOC single point with band energies (32 atoms, 12 k-points, with a search for the band edges over many further k-points): 55 s on 16 vCPUs (AMD EPYC).", "Together these used 35 vCPU-minutes."]}}